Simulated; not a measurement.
{"formula": "Cu2ZrSe2S", "space_group": "C2/m", "property": "effective masses", "method": {"name": "r²SCAN without spin–orbit coupling or phonons, as the bare bands' conductivity masses, averaged over each edge's carriers at 300 K", "program": "The DFT code and BoltzTraP2 26.3.1"}, "notes": ["A carrier's mass is the harmonic mean over directions.", "The distance to the next band is the least at one k-point, among the states within 0.1 eV of the edge.", "Coordinates of k are in the reciprocal axes of the conventional cell.", "The remaining notes are on the crystal's structure and ground state.", "r²SCAN puts Cu's and Ag's filled d levels too high, so such a compound's gap is typically 0.6 to 1.1 eV too narrow, and can close."], "caution": "Some of these results are doubtful; see the notes after them.", "values": {"electron_mass_mₑ": 0.88, "electron_masses_by_direction_mₑ": {"along b": 0.45, "at 6° from [101]": 1.2, "at 20° from c": 3.0}, "electron_density_of_states_mass_mₑ": 1.2, "effective_density_of_conduction_states_at_300_K_per_cm3": 3.1e+19, "conduction_bottom_at": "zone-boundary point k = (0, 0, 0.5)", "distance_to_the_next_conduction_band_eV": 0.52, "hole_mass_mₑ": 0.69, "hole_masses_by_direction_mₑ": {"along b": 0.28, "at 34° from [101]": 2.0, "at 16° from [10−1]": 3.1}, "hole_density_of_states_mass_mₑ": 1.1, "effective_density_of_valence_states_at_300_K_per_cm3": 2.9e+19, "valence_top_at": "Γ", "distance_to_the_next_valence_band_eV": 0.08}, "structure": {"cell": {"a": 18.924, "b": 3.849, "c": 6.81, "beta": 96.5}, "sites": [["Cu", "4i", 0.0419, 0, 0.1677], ["Cu", "4i", 0.2906, 0, 0.5628], ["Zr", "4i", 0.3558, 0, 0.9564], ["Se", "4i", 0.2459, 0, 0.2183], ["Se", "4i", 0.4182, 0, 0.6383], ["S", "4i", 0.083, 0, 0.8566]], "relaxed_in": "r²SCAN", "starting_structure": "a calculated one from the Open Quantum Materials Database"}, "ground_state": {"method": "r²SCAN", "program": "dft", "energy_above_hull_meV_per_atom": 0, "magnetic_order": "none"}, "notes_on_the_results": {"notes": ["The gap of these bands, 0.65 eV, is well under HSE06's with spin–orbit coupling, 1.16, so a light band's mass is probably too light."], "on_the_method": {"known_error": "These bands' gap is far from HSE06's, which our tests don't cover, and a light band's mass can then be off by a factor of two or more."}}, "run_times": {"this_property": ["r²SCAN single point with band energies, 6 runs (12 atoms, 135 k-points): from 13 s (bands at 64 k-points) to 20 s (bands at 320 k-points) on 16 vCPUs (AMD EPYC), summing to 98 s.", "BoltzTraP2, band interpolation and Boltzmann transport (12 atoms, 7 bands, 583 irreducible k-points): 29 s on 4 vCPUs (Intel Xeon).", "Together these used 28 vCPU-minutes."]}}